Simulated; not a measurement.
{"formula": "Ba3Cu2Sb4", "space_group": "C2/m", "property": "electric field gradients and quadrupole couplings", "method": {"name": "r²SCAN+rVV10", "program": "dft", "known_error": "These runs use's own PAW data, which differ from the ground state's."}, "notes": ["The gradients are for atoms at rest. Vzz is the tensor's principal value of largest size. A coupling is the size of eQVzz/h, for the isotope's tabulated quadrupole moment Q (Stone, IAEA, INDC(NDS)-0833, 2021). A site's number counts its element's sites in the structure's order.", "Spin–orbit coupling is left out, which can move the gradients at and beside Sb. In our tests it moved some heavy elements' by next to nothing, and Bi's in Bi₂Se₃ by over half.", "The remaining notes are on the crystal's structure and ground state.", "The ground state's two gaps alone don't show whether spin–orbit coupling has inverted the bands."], "caution": "The crystal's structure or ground state is in some doubt; see the notes after the results.", "values": {"sites": {"Ba1": {"Vzz_1e21_V_per_m2": -8.44, "asymmetry": 0.23, "isotope": "137Ba", "quadrupole_coupling_size_MHz": 48.1, "highest_NQR_line_MHz": 24.3}, "Ba2": {"Vzz_1e21_V_per_m2": 4.06, "asymmetry": 0.7, "isotope": "137Ba", "quadrupole_coupling_size_MHz": 23.1, "highest_NQR_line_MHz": 12.5}, "Cu": {"Vzz_1e21_V_per_m2": -4.89, "asymmetry": 0.69, "Vzz_axis": "along b", "isotope": "63Cu", "quadrupole_coupling_size_MHz": 26.0, "highest_NQR_line_MHz": 14.0}, "Sb1": {"Vzz_1e21_V_per_m2": -13.2, "asymmetry": 0.49, "isotope": "121Sb", "quadrupole_coupling_size_MHz": 174, "highest_NQR_line_MHz": 50.0}, "Sb2": {"Vzz_1e21_V_per_m2": -39.4, "asymmetry": 0.59, "isotope": "121Sb", "quadrupole_coupling_size_MHz": 517, "highest_NQR_line_MHz": 146}}}, "structure": {"cell": {"a": 12.873, "b": 4.611, "c": 9.742, "beta": 101.92}, "sites": [["Ba", "2a", 0, 0, 0], ["Ba", "4i", 0.3576, 0, 0.3426], ["Cu", "4i", 0.3752, 0, 0.7212], ["Sb", "4i", 0.0839, 0, 0.3633], ["Sb", "4i", 0.2812, 0, 0.926]], "relaxed_in": "r²SCAN+rVV10", "starting_structure": "a calculated one from the Alexandria database"}, "ground_state": {"method": "r²SCAN+rVV10", "program": "dft", "energy_above_hull_meV_per_atom": 38, "magnetic_order": "none"}, "notes_on_the_results": {"notes": ["By Löwdin's projections in the DFT code, Cu's d orbitals hold 9.78 electrons, and dxy + dx²−y² − (dxz + dyz)/2 − dz² is +0.05, with z along the axis of Vzz. These counts move charge from anions to cations, so they compare only between sites with like neighbours, and to about 0.03 electron. A positive imbalance makes Vzz more positive, but uneven p orbitals, which aren't counted, often outweigh it.", "At Ba1, Ba2, Sb1 and Sb2, a coarser mesh of k-points may change the gradient by up to a quarter, or by 0.04 × 10²¹ V/m² where it is small.", "The remaining notes are on the crystal's structure and ground state.", "The ground state's bands, in r²SCAN+rVV10, touch or overlap only slightly, and that functional can close a real gap."]}, "run_times": {"this_property": ["r²SCAN+rVV10 single point with electric field gradients (9 atoms, 1,620 k-points): 2.8 min on 16 vCPUs (Intel Xeon).", "r²SCAN+rVV10 single point with electric field gradients on a coarser k-mesh as a check (9 atoms, 750 k-points): 98 s on 4 vCPUs (Intel Xeon).", "r²SCAN+rVV10 single point (9 atoms, 384 k-points): 25 s on 16 vCPUs (AMD EPYC).", "Together these used 59 vCPU-minutes."]}}